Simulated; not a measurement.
{"formula": "HoNiSb", "space_group": "F-43m", "property": "a U for most anions' p and metals' d shells, and the gap", "method": {"name": "ACBN0, starting from the crystal as relaxed in r²SCAN", "program": "Octopus 16.4; Quantum ESPRESSO 7.5", "run_in": "PBEsol+U by ACBN0", "as_run": ["Octopus calculated a U, less its J, for each shell below, from its own orbitals and occupations by ACBN0, self-consistently in PBEsol, without spin or spin–orbit coupling and with no atom moved."], "by_quantity": ["band gap: PBEsol with ACBN0's U's; with no U on a p shell"], "in_general": "ACBN0 gives most anions' p shells and most metals' filled or filling d shells a U, from their Hartree–Fock energy, self-consistently in PBEsol without spin–orbit coupling. Its orbitals aren't orthogonalised, which can change gaps by 1 eV. A magnet starts from its ground state's order, and its orbitals' states aren't searched. On 67 crystals, four magnetic, our tests missed measured gaps by 0.5 eV on average, and by up to 2.4. Octopus calculates the U's and the bands, and Quantum ESPRESSO checks the gap with the same U's. Our own scripts read the gaps from them.", "caveats": ["Our PAW files hold the 4f electrons of Ho in the core, as those of a trivalent ion, so its 4f moments and levels are left out unless a method treats that shell by name."]}, "notes": ["Octopus calculated a U, less its J, for each shell below, from its own orbitals and occupations by ACBN0, self-consistently in PBEsol, without spin or spin–orbit coupling and with no atom moved.", "The band edges were sought on the k-mesh, and at the ground state's own edges and nearest valleys.", "No p shell gets a U in this crystal, so a gap between s and p bands stays about as narrow as in plain PBEsol.", "The 4f electrons of Ho are held in the core, so their levels are left out of the gap.", "The pseudopotential of Ho was made with PBE."], "caution": "Some of these results are doubtful; see the notes after them.", "values": {"band_gap_by_ACBN0_in_eV": "0 (with no U on a p shell)", "mean_U_of_the_most_electronegative_anion's_p_shell_by_ACBN0_in_eV": null}, "structure": {"cell": {"a": 6.286}, "sites": [["Ho", "4a", 0, 0, 0], ["Ni", "4c", 0.25, 0.25, 0.25], ["Sb", "4b", 0.5, 0.5, 0.5]], "relaxed_in": "r²SCAN", "starting_structure": "a measured one from the Crystallography Open Database"}, "notes_on_the_results": {"notes": ["Warning: the run was set up for an insulator, so the U's of this metallic state are not settled.", "Hubbard U: Ni 3d 9.75 and Sb 4d 18.27 eV. No other shell gets one. A state counts towards a U by its share on that shell, so the U is smaller, often by half, where the shell's band mixes with another.", "Band gap: those U's give none (Quantum ESPRESSO, which checks it, gives none). In plain PBEsol, on the same structure, the gap is 0.28 eV."], "on_the_method": {"caveats": ["Warning: the run was set up for an insulator, so the U's of this metallic state are not settled."]}}, "run_times": {"this_calculation": ["Octopus, PBEsol ACBN0 self-consistent DFT+U ground state with a second run without U (3 atoms, 4×4×4 k-mesh, 26×26×26 real-space grid): 2.1 min on 16 vCPUs (AMD EPYC)."]}}